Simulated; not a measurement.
{"formula": "K2PbP4O12", "space_group": "I-4", "property": "Seebeck coefficient against doping and temperature", "of": {"carriers": "electrons"}, "method": {"name": "Boltzmann equation at a constant relaxation time, on r²SCAN's bands with spin–orbit coupling", "program": "The DFT code and BoltzTraP2 26.3.1", "known_error": "In our only tests with gaps over 1 eV in r²SCAN, on three oxides and TiCoSb, whose gaps reach 2.2 eV, it fell short of all 14 measured coefficients, typically by a third."}, "notes": ["BoltzTraP2 interpolated the bands from 86 k-points that symmetry leaves distinct, and misses further points near the edges by about 2 meV.", "Each mass is that of one parabolic band with as many electrons and the same conductivity or Seebeck coefficient.", "The values without an axis are for grains of all orientations side by side.", "While one sign of carrier conducts, the coefficient depends on how the relaxation time changes with energy, and not on its length. The second set of values has scattering in proportion to the density of states, which in doped crystals missed measurements by more, nearly always falling short, and sometimes had the wrong sign.", "The highest power factor is sought among the dopings of 10¹⁷ to 10²¹ per cm³ that give the coefficient the carriers' own sign, and leave the Fermi level within 0.5 eV of the gap.", "Doping only moves the Fermi level in the static crystal's bands, which is crude at 10²¹ per cm³. Phonon drag and polarons are left out, and whether the crystal can be so doped or so heated isn't calculated.", "The remaining notes are on the crystal's structure and ground state.", "The gap in r²SCAN is typically 20 to 30% too narrow, by our tests.", "With spin–orbit coupling a gap in r²SCAN is usually too narrow, so it needn't be nearer the real one than the gap without."], "caution": "The crystal's structure or ground state is in some doubt; see the notes after the results.", "values": {"net_doping_per_cm3": [1e+18, 1e+19, 1e+20, 1e+21], "seebeck_coefficient_microvolt_per_K": {"300 K": [-605, -407, -214, -59], "600 K": [-684, -486, -289, -104], "900 K": [-720, -522, -324, -128]}, "seebeck_coefficient_with_scattering_by_density_of_states_microvolt_per_K": {"300 K": [-562, -364, -170, -3], "600 K": [-635, -437, -240, -58], "900 K": [-684, -485, -288, -100]}, "seebeck_coefficient_by_axis_microvolt_per_K": {"a": {"300 K": [-612, -414, -221, -64], "600 K": [-690, -492, -295, -109], "900 K": [-725, -527, -328, -131]}, "c": {"300 K": [-599, -401, -208, -55], "600 K": [-678, -480, -283, -99], "900 K": [-716, -518, -320, -124]}}, "conductivity_over_relaxation_time_1e18_per_ohm_m_s": {"300 K": [0.0094, 0.094, 0.91, 6.4], "600 K": [0.0066, 0.066, 0.64, 4.7], "900 K": [0.0047, 0.047, 0.46, 3.6]}, "conductivity_over_relaxation_time_by_axis_1e18_per_ohm_m_s": {"a": {"300 K": [0.0064, 0.064, 0.62, 4.7], "600 K": [0.0048, 0.047, 0.46, 3.5], "900 K": [0.0035, 0.035, 0.34, 2.7]}, "c": {"300 K": [0.016, 0.15, 1.5, 9.7], "600 K": [0.01, 0.1, 1.0, 7.1], "900 K": [0.0072, 0.072, 0.7, 5.4]}}, "fermi_level_above_the_conduction_band_bottom_eV": {"300 K": [-0.13, -0.07, 0.0, 0.11], "600 K": [-0.31, -0.19, -0.07, 0.08], "900 K": [-0.52, -0.34, -0.16, 0.05]}, "conductivity_mass_in_electron_masses": {"300 K": [3.0, 3.0, 3.1, 4.4], "600 K": [4.2, 4.3, 4.4, 6.0], "900 K": [6.0, 6.0, 6.1, 7.8]}, "seebeck_mass_in_electron_masses": {"300 K": [2.4, 2.4, 2.3, 2.0], "600 K": [2.2, 2.2, 2.2, 1.9], "900 K": [1.9, 1.9, 1.9, 1.6]}, "highest_power_factor_over_relaxation_time_1e10_W_per_m_K2_s": {"300 K": 4.5, "600 K": 7.1, "900 K": 7.2}, "doping_at_that_power_factor_per_cm3": {"300 K": 2e+20, "600 K": 4e+20, "900 K": 5e+20}, "seebeck_coefficient_at_that_power_factor_microvolt_per_K": {"300 K": -161, "600 K": -184, "900 K": -193}, "gap_of_these_bands_eV": 4.8}, "structure": {"cell": {"a": 7.423, "c": 10.276}, "sites": [["K", "4e", 0, 0, 0.1729], ["Pb", "2c", 0, 0.5, 0.25], ["P", "8g", 0.1577, 0.2214, 0.5351], ["O", "8g", 0.0557, 0.8019, 0.562], ["O", "8g", 0.1105, 0.6959, 0.0381], ["O", "8g", 0.1919, 0.7578, 0.3348]], "relaxed_in": "r²SCAN", "starting_structure": "a calculated one from the Materials Cloud three-dimensional crystals database, as copied in the data set Massive Atomic Diversity"}, "ground_state": {"method": "r²SCAN", "program": "dft", "energy_above_hull_meV_per_atom": 0, "magnetic_order": "none"}, "notes_on_the_results": {"notes": ["The bands have a gap of 4.80 eV, against a gap of 5.82 eV without spin–orbit coupling.", "Within 0.3 eV of their bottom, the conduction bands have minima at a point near k = (0.14, 0, 1) (one valley, in one spin–orbit branch). Here k is in the reciprocal axes of the conventional cell. Valleys with a barrier of under 15 meV between them count as one. Where the coupling parts the spins, a valley that is named for a point may lie beside it.", "The remaining notes are on the crystal's structure and ground state.", "Learned potentials relaxed some other structures of this formula and put them higher, and DFT didn't calculate them, so one may still be lower."]}, "run_times": {"this_property": ["r²SCAN+SOC single point with band energies, 3 runs (19 atoms, 3×3×3 k-mesh): from 6 s (bands at 3 k-points) to 42 s (bands at 86 k-points) on 16 vCPUs, summing to 81 s.", "BoltzTraP2, band interpolation and Boltzmann transport (19 atoms, 12 bands, 86 irreducible k-points): 7 s on 4 vCPUs (AMD EPYC).", "BoltzTraP2, band interpolation and search for valleys (19 atoms, 12 bands, 86 irreducible k-points): 4 s on 4 vCPUs (AMD EPYC).", "Together these used 22 vCPU-minutes."]}}